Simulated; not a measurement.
{"formula": "DyScSb", "space_group": "P4/nmm", "property": "relaxed structure and formation energy", "method": {"name": "r²SCAN+rVV10", "program": "our DFT code", "known_error": "On compounds with a large volume per atom in our tests, it missed measured formation enthalpies by 0.06 eV per atom and volumes by 1.7% on average. Its competing phases and elements may have used one too. Put on one zero, their energies agreed within 0.13 meV per atom in nine of ten, but about one magnetic run in fifty ended in another state."}, "notes": ["A learned potential took the relaxation's first steps, and DFT finished it. No distortion of lower symmetry was looked for, except any that an order of spins or orbitals brings, so the crystal may be unstable against one.", "The values with spin–orbit coupling rest on a further run, with no atom moved and the spins started along c. All the others leave it out. The coupling's change in the states at the Fermi level is from a coarse mesh of k-points, which in our tests left it up to 0.06 per eV per atom off.", "The hull is built from a list of measured and predicted phases of these elements, in the same method. Most of those were relaxed by a learned potential and then loosely by DFT, which in a few left the potential's cell as it was.", "The states at the Fermi level are averaged over about 0.1 eV.", "Dy is calculated as trivalent, with its 4f electrons held in the core, so their moment and levels are left out. Its PAW file is pslibrary's, regenerated with an added f projector that was set by agreement with VASP.", "Holding 4f in the core leaves false steps in formation energy from one lanthanide to the next. The energy above the hull mostly cancels these steps. A frozen 4f shell overstates the lanthanides' contraction. In our r²SCAN tests against measured cells, insulators' volumes were typically 2% too large with Pr or Nd and 1 to 2% too small with Dy to Tm, against 0.5% too large with Y, La or Lu.", "Its values with spin–orbit coupling are our DFT code's without it, plus the changes that VASP finds in r²SCAN, since our DFT code can't add it with our PAW files that hold 4f electrons in the core."], "caution": "Some of these results are doubtful; see the notes after them.", "values": {"formation_energy_eV_per_atom": -1.024, "energy_above_hull_meV_per_atom": 0, "band_gap_eV": 0.0, "states_at_fermi_level_per_eV_per_atom": 0.63, "unenhanced_sommerfeld_coefficient_mJ_per_K2_per_mol_of_atoms": 1.48, "density_g_per_cm3": 7.23, "volume_Å3_per_atom": 25.2, "magnetic_order_without_4f_moments": "ferromagnetic", "kind_of_order_is_decided_in_this_method": false, "net_moment_without_4f_moments_μB_per_formula_unit": 0.33, "formation_energy_with_spin_orbit_eV_per_atom": -1.02, "band_gap_with_spin_orbit_eV": 0.0, "states_at_fermi_level_with_spin_orbit_per_eV_per_atom": 0.63, "dimensions_of_bonding": 3, "is_polar": false, "nearest_neighbours_Å": {"Sc–Sb": 3.05, "Sc–Sc": 3.05, "Dy–Sb": 3.12}, "neighbours": {"Dy": "5 Sb (4 at 3.12 and 1 at 3.13 Å), 4 Sc at 3.57 Å and 4 Dy at 3.91 Å", "Sc": "4 Sc at 3.05 Å, 4 Sb at 3.05 Å and 4 Dy at 3.57 Å [cuboctahedron]", "Sb": "4 Sc at 3.05 Å and 5 Dy (4 at 3.12 and 1 at 3.13 Å)"}, "lowest_mixture_of_other_formulas": [{"formula": "Dy5Sb3", "space_group": "P6_3/mcm", "share_of_atoms": 0.533, "formation_energy_eV_per_atom": -1.117, "structure_is_from": "the Materials Project"}, {"formula": "Sc2Sb", "space_group": "P4/nmm", "share_of_atoms": 0.4, "formation_energy_eV_per_atom": -0.915, "structure_is_from": "the Materials Project"}, {"formula": "Sc", "share_of_atoms": 0.067}], "energy_above_that_mixture_meV_per_atom": -62}, "structure": {"origin_choice": 2, "cell": {"a": 4.31, "c": 8.141}, "sites": [["Dy", "2c", 0.25, 0.25, 0.3498], ["Sc", "2a", 0.75, 0.25, 0], ["Sb", "2c", 0.25, 0.25, 0.7342]], "relaxed_in": "r²SCAN+rVV10", "before_relaxation": {"source": "a calculated one from the Materials Project", "space_group": "P4/nmm", "origin_choice": 2, "cell": {"a": 4.334, "c": 8.186}, "sites": [["Dy", "2c", 0.25, 0.25, 0.3489], ["Sc", "2a", 0.75, 0.25, 0], ["Sb", "2c", 0.25, 0.25, 0.7336]]}}, "notes_on_the_results": {"notes": ["The formation energy is relative to hcp Dy (taken without spin, though weak 5d moments would lower it by about 20 meV per atom), hcp Sc (ferromagnetic in r²SCAN+rVV10, unlike the real metal; the moments lower it by about 40 meV per atom) and rhombohedral Sb.", "Learned potentials relaxed some other structures of this formula and put them higher, and DFT didn't calculate them, so one may still be lower. The nearest is in space group I4/mmm, and is estimated to lie about 20 meV per atom higher.", "The relaxed crystal is itself among the listed phases, one from the Materials Project, and the Materials Project or the COD lists a sample in its space group.", "The magnetic order is undecided, since the lowest states are too close to rank with confidence. DFT often gives a metal weak moments, outside its 4f shells, that the real one lacks, so this one's may not be real."]}, "run_times": {"relaxation_and_ground_state": ["Our DFT code, r²SCAN+rVV10 single point, 8 runs (6 atoms): from 9 s (294 k-points, light settings) to 36 s (294 k-points, spin-polarised, light settings) on 4 vCPUs (AMD EPYC), summing to 2.7 min.", "Our DFT code, r²SCAN+rVV10 single point, 6 runs (spin-polarised): from 10 s (12 atoms, 196 k-points, light settings) to 31 s (24 atoms, 96 k-points, light settings) on 16 vCPUs (AMD EPYC), summing to 1.7 min.", "Our DFT code, r²SCAN+rVV10 relaxation, 5 runs (spin-polarised): from 19 s (12 atoms, 288 k-points, 4 steps) to 91 s (24 atoms, 144 k-points, 4 steps) on 16 vCPUs (AMD EPYC), summing to 4.4 min.", "Our DFT code, r²SCAN+rVV10 single point, 2 runs (12 atoms, spin-polarised, light settings): 17 s (147 k-points) and 17 s (150 k-points) on 16 vCPUs (AMD EPYC).", "Our DFT code, r²SCAN+rVV10 single point with band energies (6 atoms, 576 k-points, bands at 158 k-points, spin-polarised): 17 s on 16 vCPUs (AMD EPYC)."]}}